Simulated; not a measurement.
{"formula": "Y3ScAl4", "space_group": "P4/mmm", "property": "Bader charges", "method": {"name": "r²SCAN, with Bader's analysis of the density", "program": "our DFT code", "known_error": "In our tests on over 100 crystals, our DFT code's and VASP's mean charges of an element differed by 0.01 e in the median, and by about 0.3 e at most, in perchlorates, where our DFT code's match a calculation with all the electrons."}, "notes": ["Sites are numbered by element in the order of the structure's list, and are given only where an element's atoms differ by 0.05 e or more.", "A Bader charge is not an oxidation state: in a salt it's usually smaller, and in an alloy it also counts how the atoms share the space.", "Our own script averages the atoms' charges, and gives any maximum of the density on a bond between two like atoms of a non-metal or metalloid to those atoms.", "Electrons between the atoms, as in an electride, count as an atom's unless the density has a maximum there."], "structure": {"cell": {"a": 3.537, "c": 14.27}, "sites": [["Y", "1a", 0, 0, 0], ["Y", "2g", 0, 0, 0.2597], ["Sc", "1b", 0, 0, 0.5], ["Al", "2h", 0.5, 0.5, 0.1302], ["Al", "2h", 0.5, 0.5, 0.3925]], "relaxed_in": "r²SCAN", "starting_structure": "a calculated one from the Alexandria database"}, "values": {"mean_charges_e": {"Y": 1.33, "Sc": 1.3, "Al": -1.32}, "charges_of_unlike_sites_e": {"Al1": -1.36, "Al2": -1.29}, "mean_basin_volumes_Å3": {"Y": 17.7, "Sc": 12.9, "Al": 28.2}}, "ground_state": {"method": "r²SCAN", "program": "our DFT code", "energy_above_hull_meV_per_atom": 42, "magnetic_order": "none"}, "run_times": {"this_property": ["Our DFT code, r²SCAN single point with Bader charges (8 atoms, 484 k-points): 13 s on 4 vCPUs (AMD EPYC)."]}}